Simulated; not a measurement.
{"formula": "NaCuHfTeSe2", "space_group": "Cmcm", "property": "Bader charges", "method": {"name": "r²SCAN, with Bader's analysis of the density", "program": "our DFT code", "known_error": "In our tests on over 100 crystals, our DFT code's and VASP's mean charges of an element differed by 0.01 e in the median, and by about 0.3 e at most, in perchlorates, where our DFT code's match a calculation with all the electrons."}, "notes": ["A Bader charge is not an oxidation state: in a salt it's usually smaller, and in an alloy it also counts how the atoms share the space.", "Our own script averages the atoms' charges, and gives any maximum of the density on a bond between two like atoms of a non-metal or metalloid to those atoms.", "The values leave out spin–orbit coupling.", "The remaining notes are on the crystal's structure and ground state.", "The ground state's two gaps alone don't show whether spin–orbit coupling has inverted the bands.", "r²SCAN puts Cu's and Ag's filled d levels too high, so such a compound's gap is typically 0.6 to 1.1 eV too narrow, and can close."], "structure": {"cell": {"a": 3.879, "b": 14.097, "c": 10.516}, "sites": [["Na", "4c", 0, 0.2195, 0.25], ["Cu", "4c", 0, 0.5256, 0.25], ["Hf", "4a", 0, 0, 0], ["Te", "4c", 0, 0.9051, 0.25], ["Se", "8f", 0, 0.3763, 0.5633]], "relaxed_in": "r²SCAN", "starting_structure": "a calculated one from the Open Quantum Materials Database"}, "values": {"mean_charges_e": {"Na": 0.87, "Cu": 0.21, "Hf": 2.02, "Te": -0.89, "Se": -1.1}, "mean_basin_volumes_Å3": {"Na": 10.2, "Cu": 14.2, "Hf": 13.8, "Te": 37.7, "Se": 33.9}}, "ground_state": {"method": "r²SCAN", "program": "our DFT code", "energy_above_hull_meV_per_atom": 30, "magnetic_order": "none"}, "run_times": {"this_property": ["Our DFT code, r²SCAN single point with Bader charges (12 atoms, 432 k-points): 38 s on 16 vCPUs (Intel Xeon)."]}}